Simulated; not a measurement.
{"formula": "Ta2Mo", "space_group": "I4/mmm", "property": "electric field gradients and quadrupole couplings", "method": {"name": "r²SCAN", "program": "dft", "known_error": "In our tests on 74 crystals, 83 quadrupole couplings of various elements lay typically 10% from the measured ones, and within 25% four times in five, though small ones can be far off."}, "notes": ["The gradients are for atoms at rest. Vzz is the tensor's principal value of largest size. A coupling is the size of eQVzz/h, for the isotope's tabulated quadrupole moment Q (Stone, IAEA, INDC(NDS)-0833, 2021).", "Spin–orbit coupling is left out, which can move the gradients at and beside Ta. In our tests it moved some heavy elements' by next to nothing, and Bi's in Bi₂Se₃ by over half."], "caution": "Some of these results are doubtful; see the notes after them.", "values": {"sites": {"Ta": {"Vzz_1e21_V_per_m2": -0.36, "asymmetry": 0.0, "isotope": "181Ta", "quadrupole_coupling_size_MHz": 27.6, "highest_NQR_line_MHz": 5.91}, "Mo": {"Vzz_1e21_V_per_m2": 0.98, "asymmetry": 0.0, "Vzz_axis": "along c", "isotope": "95Mo", "quadrupole_coupling_size_MHz": 0.522, "highest_NQR_line_MHz": 0.157}}}, "structure": {"cell": {"a": 3.231, "c": 9.835}, "sites": [["Ta", "4e", 0, 0, 0.3409], ["Mo", "2a", 0, 0, 0]], "relaxed_in": "r²SCAN", "starting_structure": "a calculated one from the Alexandria database"}, "ground_state": {"method": "r²SCAN", "program": "dft", "energy_above_hull_meV_per_atom": 0, "magnetic_order": "none"}, "notes_on_the_results": {"notes": ["By Löwdin's projections, Mo's d orbitals hold 5.45 electrons, and dxy + dx²−y² − (dxz + dyz)/2 − dz² is +0.01, with z along the axis of Vzz. These counts move charge from anions to cations, so they compare only between sites with like neighbours, and to about 0.03 electron. A positive imbalance makes Vzz more positive, but uneven p orbitals, which aren't counted, often outweigh it.", "At Ta, a coarser mesh of k-points may change the gradient by up to a quarter, or by 0.04 × 10²¹ V/m² where it is small."]}, "run_times": {"this_property": ["r²SCAN single point with electric field gradients (3 atoms, 21,600 k-points): 10 s on 16 vCPUs (AMD EPYC).", "r²SCAN single point with electric field gradients (3 atoms, 7,776 k-points): 12 s on 4 vCPUs (AMD EPYC).", "r²SCAN single point (3 atoms, 3,969 k-points): 7 s on 4 vCPUs (AMD EPYC).", "Together these used 3.9 vCPU-minutes."]}}